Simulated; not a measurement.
{"formula": "BaZn2Sb2", "space_group": "Pnma", "property": "orbital make-up of the electronic states", "method": {"name": "r²SCAN+rVV10, with Löwdin's projections of the states", "program": "our DFT code", "known_error": "In our tests on 61 crystals, our DFT code and VASP agreed within 0.05 eV on a centre and 1 point on a share nine times in ten, but another choice of orbitals often changes a share by 10 to 60% of itself, and typically moves a centre by 0.1 eV, or by 0.3 for an early metal's d and 0.7 for a metal's p."}, "notes": ["Our DFT code projects the states on free atoms' orbitals, made orthogonal by Löwdin's method, and our own script averages over energy, so counts and shares are approximate.", "A shell's centre is the mean energy of the middle 80% of its filled states, over all its element's atoms, and its marks are the means around their 10% and 90% points. Its count includes its share of the bonds, so a formally empty shell has one too.", "In our tests against measurement (in arXiv:1505.05245 and arXiv:2007.11150), r²SCAN put the d states of Zn and Cd 1.6 to 3.2 eV too high.", "Energies are from the valence-band top, and states are counted down to −17 eV. A shell may have gaps between its marks, so its centre is a mean and needn't be a level. Weight in a distant band can pull a mark far out, and the centre too.", "The shares of the highest filled and the lowest empty state are means over any states that are degenerate with them. Those within 0.3 eV can differ, since a flatter band nearby can outweigh that state.", "The rest of the states lies in shells that aren't named, such as most elements' outer s, or in no orbital, as between the atoms. Most metals' empty p shells aren't projected on, so their neighbours' counts and shares take in part of that weight.", "The empty d shell of Ba is projected on for the shares, and not for the counts.", "The d shell of Ba is wide enough to take in part of the neighbours' states, so its weight in the filled states can be too high.", "These states are calculated without spin–orbit coupling, which would split Ba 5p and Sb 5p, and could mix or swap the make-up of the band edges."], "caution": "The crystal's structure or ground state is in some doubt; see the notes after the results.", "structure": {"cell": {"a": 10.523, "b": 4.495, "c": 11.578}, "sites": [["Ba", "4c", 0.2452, 0.25, 0.1775], ["Zn", "4c", 0.0516, 0.25, 0.8801], ["Zn", "4c", 0.0975, 0.25, 0.4513], ["Sb", "4c", 0.3501, 0.25, 0.4628], ["Sb", "4c", 0.476, 0.25, 0.8385]], "relaxed_in": "r²SCAN+rVV10", "starting_structure": "a calculated one from the Materials Project"}, "values": {"filled_shells": {"Ba 5p": {"electrons_per_atom": 6.0, "centre_eV": -14.32, "lower_mark_eV": -14.4, "upper_mark_eV": -14.0}, "Zn 3d": {"electrons_per_atom": 10.0, "centre_eV": -7.82, "lower_mark_eV": -8.0, "upper_mark_eV": -7.6}, "Sb 5s": {"electrons_per_atom": 1.8, "centre_eV": -9.68, "lower_mark_eV": -10.7, "upper_mark_eV": -5.5}, "Sb 5p": {"electrons_per_atom": 4.7, "centre_eV": -2.8, "lower_mark_eV": -5.9, "upper_mark_eV": -1.1}}, "shares_within_0.3_eV_of_the_valence_band_top_percent": {"Sb 5p": 83, "Ba 5d": 8, "Zn 3d": 2, "Sb 5s": 1, "the rest": 6}, "shares_within_0.3_eV_of_the_conduction_band_bottom_percent": {"Ba 5d": 41, "Sb 5p": 18, "Sb 5s": 2, "Zn 3d": 1, "the rest": 37}, "shares_of_the_highest_filled_state_percent": {"Sb 5p": 74, "Ba 5d": 14, "Sb 5s": 2, "Zn 3d": 2, "the rest": 8}, "shares_of_the_lowest_empty_state_percent": {"Ba 5d": 36, "Sb 5p": 24, "Sb 5s": 2, "Zn 3d": 1, "the rest": 36}}, "ground_state": {"method": "r²SCAN+rVV10", "program": "our DFT code", "energy_above_hull_meV_per_atom": 0, "magnetic_order": "none"}, "notes_on_the_results": {"notes": ["The highest energy at which Ba 5p holds most of the states is −14.14 eV, and the next band begins 2.75 eV above that.", "The remaining notes are on the crystal's structure and ground state.", "Learned potentials relaxed some other structures of this formula and put them higher, and DFT didn't calculate them, so one may still be lower.", "In r²SCAN+rVV10, a gap as narrow as this crystal's is often half the real one, or less."]}, "run_times": {"this_property": ["Our DFT code, r²SCAN+rVV10 single point with density of states, 2 runs (20 atoms, 96 k-points, 390-point k-mesh for the density of states): 71 to 85 s each on 16 vCPUs (AMD EPYC).", "Of these, the runs added for the analysis of the shells (methods run: r²SCAN+rVV10) used 19 vCPU-minutes.", "Of these, the runs added for the analysis of the band edges (methods run: r²SCAN+rVV10) used 23 vCPU-minutes.", "A calculation may also rest on runs that weren't added for it."]}}